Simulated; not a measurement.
{"formula": "Ca4RhGa", "space_group": "C2/c", "property": "plasma frequency and Fermi velocity", "method": {"name": "r²SCAN", "program": "The DFT code and BoltzTraP2 26.3.1", "known_error": "In our tests on 28 metals, its plasma frequencies missed the measured ones by 13% in the median and were mostly too high, most of all in the magnets Fe and FeSn, at 1.7 and 2.6 times the measured."}, "notes": ["BoltzTraP2 interpolated the bands from 1433 irreducible k-points. The sums over the Fermi surface are at 300 K, without spin–orbit coupling. The plasma frequency is Drude's, unscreened. All electrons are taken to have one mean free path λ, which isn't calculated. Correlations that make electrons heavier are left out."], "structure": {"cell": {"a": 9.159, "b": 13.578, "c": 6.241, "beta": 117.63}, "sites": [["Ca", "8f", 0.1186, 0.1713, 0.0782], ["Ca", "8f", 0.2096, 0.4359, 0.3014], ["Rh", "4e", 0, 0.0027, 0.25], ["Ga", "4e", 0, 0.6351, 0.25]], "relaxed_in": "r²SCAN", "starting_structure": "a calculated one from the Alexandria database"}, "values": {"plasma_frequency_eV": 2.12, "rms_fermi_velocity_1e5_m_per_s": 3.7, "resistivity_times_mean_free_path_1e-16_ohm_m2": 43.3, "lowest_plasma_frequency_eV": 1.87, "highest_plasma_frequency_eV": 2.37, "resistivity_times_mean_free_path_along_best_axis_1e-16_ohm_m2": 35.8, "resistivity_times_mean_free_path_along_worst_axis_1e-16_ohm_m2": 54.6}, "ground_state": {"method": "r²SCAN", "program": "dft", "energy_above_hull_meV_per_atom": 29, "magnetic_order": "none"}, "notes_on_the_results": {"notes": ["The plasma frequency is 2.37 eV along c, 2.09 along b and 1.87 normal to the bc plane, with a root mean square of 2.12. On their own k-mesh, these sums have 0.36 states per eV and atom at the Fermi level.", "The resistivity times λ is 35.8 × 10⁻¹⁶ Ω m² along c, 43.5 along b and 54.6 normal to the bc plane, with a harmonic mean of 43.3."]}, "run_times": {"this_property": ["r²SCAN single point with band energies, 7 runs (12 atoms, 175 k-points): from 17 s (bands at 74 k-points) to 70 s (bands at 1,433 k-points) on 16 vCPUs (AMD EPYC), summing to 3.5 min.", "BoltzTraP2, band interpolation and Boltzmann transport, 4 runs (12 atoms): from 2 s (7 bands, 191 irreducible k-points) to 7 s (6 bands, 1,433 irreducible k-points) on 4 vCPUs (AMD EPYC), summing to 15 s.", "Together these used 58 vCPU-minutes."]}}